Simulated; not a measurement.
{"formula": "BaCoSiO4", "space_group": "P6_3", "property": "electric field gradients and quadrupole couplings", "method": {"name": "r²SCAN+U (U = 2.3 eV on Co)", "program": "dft", "known_error": "In our tests on 74 crystals, none a known magnet or with a U, 83 quadrupole couplings lay typically 10% from the measured ones, but small ones can be far off, and in four salts with nearly degenerate d orbitals Fe's Mössbauer splittings were mostly 1.6 to 3 times too large."}, "notes": ["The gradients are for atoms at rest. Vzz is the tensor's principal value of largest size. A coupling is the size of eQVzz/h, for the isotope's tabulated quadrupole moment Q (Stone, IAEA, INDC(NDS)-0833, 2021). A site's number counts its element's sites in the structure's order.", "The gradients are those of the magnetic state, whose order, uneven filling of the orbitals or slight distortion can give a site a gradient or an asymmetry that the structure's symmetry forbids. Where it makes a site's atoms differ, the largest is given. An NQR line leaves out the hyperfine field of that order, which would split it.", "The remaining notes are on the crystal's structure and ground state.", "In our tests on oxides, the gap in r²SCAN with a U missed measured ones by 0.5 eV on average, and was about as often too wide as too narrow.", "r²SCAN+U can choose the wrong magnetic order, or give one to a crystal that really has none."], "caution": "The crystal's structure or ground state is in some doubt; see the notes after the results.", "values": {"sites": {"Ba1": {"Vzz_1e21_V_per_m2": -5.16, "asymmetry": 0.0, "isotope": "137Ba", "quadrupole_coupling_size_MHz": 29.4, "highest_NQR_line_MHz": 14.7}, "Ba2": {"Vzz_1e21_V_per_m2": 2.28, "asymmetry": 0.0, "isotope": "137Ba", "quadrupole_coupling_size_MHz": 13.0, "highest_NQR_line_MHz": 6.5}, "Ba3": {"Vzz_1e21_V_per_m2": -22.1, "asymmetry": 0.0, "isotope": "137Ba", "quadrupole_coupling_size_MHz": 126, "highest_NQR_line_MHz": 62.9}, "Co": {"Vzz_1e21_V_per_m2": 3.36, "asymmetry": 0.47, "Vzz_axis": "at 59° to its shortest bond (to O)", "isotope": "59Co", "quadrupole_coupling_size_MHz": 34.1, "highest_NQR_line_MHz": 7.14}, "Si": {"Vzz_1e21_V_per_m2": 0.68, "asymmetry": 0.78}, "O1": {"Vzz_1e21_V_per_m2": 5.43, "asymmetry": 0.23, "isotope": "17O", "quadrupole_coupling_size_MHz": 3.36, "highest_NQR_line_MHz": 0.999}, "O2": {"Vzz_1e21_V_per_m2": 4.56, "asymmetry": 0.6, "isotope": "17O", "quadrupole_coupling_size_MHz": 2.82, "highest_NQR_line_MHz": 0.797}, "O3": {"Vzz_1e21_V_per_m2": 5.34, "asymmetry": 0.32, "isotope": "17O", "quadrupole_coupling_size_MHz": 3.31, "highest_NQR_line_MHz": 0.973}, "O4": {"Vzz_1e21_V_per_m2": 5.02, "asymmetry": 0.51, "isotope": "17O", "quadrupole_coupling_size_MHz": 3.1, "highest_NQR_line_MHz": 0.891}}}, "structure": {"cell": {"a": 9.136, "c": 8.683}, "sites": [["Ba", "2a", 0, 0, 0], ["Ba", "2b", "1/3", "2/3", 0.0322], ["Ba", "2b", "1/3", "2/3", 0.538], ["Co", "6c", 0.0132, 0.3279, 0.2219], ["Si", "6c", 0.013, 0.3414, 0.8245], ["O", "6c", 0.0729, 0.3468, 1.0028], ["O", "6c", 0.0852, 0.2367, 0.7289], ["O", "6c", 0.0951, 0.5371, 0.7673], ["O", "6c", 0.1929, 0.7592, 0.3119]], "relaxed_in": "r²SCAN+U (U = 2.3 eV on Co)", "starting_structure": "a calculated one from the Materials Project"}, "ground_state": {"method": "r²SCAN+U", "program": "dft", "energy_above_hull_meV_per_atom": 17, "magnetic_order": "antiferromagnetic", "kind_of_order_is_decided_in_this_method": false}, "notes_on_the_results": {"notes": ["By Löwdin's projections, Co's d orbitals hold 7.24 electrons, and dxy + dx²−y² − (dxz + dyz)/2 − dz² is +0.05, with z along the axis of Vzz. These counts move charge from anions to cations, so they compare only between sites with like neighbours, and to about 0.03 electron. A positive imbalance makes Vzz more positive, but uneven p orbitals, which aren't counted, often outweigh it.", "The remaining notes are on the crystal's structure and ground state.", "The magnetic order is undecided, since the lowest states are too close to rank with confidence.", "The electrons with a U may settle in several states, and this is the lowest that a search found in this cell."]}, "run_times": {"this_property": ["r²SCAN+U single point with electric field gradients (42 atoms, 80 k-points, spin-polarised): 4.4 min on 16 vCPUs (AMD EPYC).", "r²SCAN+U single point (42 atoms, 80 k-points, spin-polarised): 5.2 min on 16 vCPUs (AMD EPYC).", "Together these used 2.6 vCPU-hours."]}}